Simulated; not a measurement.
{"material": "amorphous Al₅₉Hf₄₁ oxide", "family": "amorphous high-κ oxides", "design": {"base": "Hf", "second": "Al", "second_percent": 59, "third": null, "third_percent": 0, "fourth": null, "fourth_percent": 0, "nitrogen": 0}, "nominal_atomic_percent": {"Al": 21.81, "Hf": 15.16, "O": 63.03}, "method": "One cell of this glass, which learned potentials quenched from the melt and DFT then relaxed. One cell's values scatter about the glass's. Springs kept the hot anions from pairing. So fast a quench leaves more disorder than a real glass has, and the composition may really crystallise or unmix. VASP then calculated the cells in r²SCAN+rVV10 at one k-point, without spin. A cell counts as relaxed if no force is over 0.15 eV/Å. A learned potential proposes how the ions follow a strain or a field, and directions in which it slides are pinned. That can leave one cell's modulus a fifth too high. The moduli are Voigt's averages, an upper bound. Neighbours are counted within 1.32 times the cation's usual distance to its three nearest anions, and their means are over the cations. The mean bond length averages each kind of bond's median. The formation energy is from the elements' crystals and molecules, whose runs had their own cutoff and k-meshes, with no correction. The electrons' responses are plain r²SCAN's. The spectrum is of independent electrons on a finer mesh, with the empty bands raised by HSE06's shift. Tauc's line is fitted where α is 30,000 to 200,000 per cm, and no gap is given where it ends well below the cells' lowest transitions. The index is at 633 nm, from ε∞ in a finite field, with that spectrum's dispersion.", "check_against_measurements": {"summary": "Against measurements on dense films and bulk glasses of oxides and oxynitrides, this method's mean error, and its root-mean-square error in a change, were: density 1% low and 5% (45 cases); Young's modulus 18% low and 21% (29 cases); index 1% high and 3% (34 cases); dielectric constant κ 3% low and 37% (76 cases); Tauc gap 13% low and 23% (31 cases, and 1 with no value). Over amorphous materials of all sorts, they were 1% high and 2% for 50 bond lengths, and 1% high and 13% for 53 coordination numbers. No formation energy or thermal conductivity was compared.", "properties": {"density": {"bar": "met", "least_change_taken_as_resolved": "12%"}, "Young's modulus": {"bar": "missed, with an error in a change of 21% (23% among films), against a bar of 11% and 64% for predicting no change", "least_change_taken_as_resolved": "26%"}, "refractive index": {"bar": "missed, with an error in a change of 4.1% among films, against a bar of 3.5% and 19% for predicting no change", "least_change_taken_as_resolved": "7%"}, "dielectric constant κ": {"bar": "missed, with an error in a change of 37% (45% among films), against a bar of 15% and 90% for predicting no change", "least_change_taken_as_resolved": "57%"}, "Tauc gap": {"bar": "missed, with an error in a change of 23%, against a bar of 9% and 39% for predicting no change", "least_change_taken_as_resolved": "26%"}, "mean bond length": {"bar": "missed, with an error in a change of 2.7% among films, against a bar of 2% and 22% for predicting no change", "least_change_taken_as_resolved": "4%"}, "mean coordination number": {"bar": "missed, with an error in a change of 13% (15% among films), against a bar of 10% and 69% for predicting no change", "least_change_taken_as_resolved": "17%"}}}, "atoms_in_the_cell": {"Al": 22, "Hf": 15, "O": 63}, "density_g_per_cm3": 6.119, "youngs_modulus_gpa": 151.201, "mean_coordination": 5.243, "mean_bond_length_angstrom": 1.955, "formation_energy_ev_per_atom": -3.447, "static_dielectric_constant": 12.54, "refractive_index": 1.864, "tauc_gap_ev": 5.802, "bulk_modulus_gpa": 126.383, "shear_modulus_gpa": 58.127, "electronic_dielectric_constant": 3.399, "hse06_gap_between_levels_at_gamma_ev": 5.463, "failures": [], "structure_from_the_learned_potential": {"cubic_cell_side_angstrom": 10.527, "positions_angstrom": {"Al": [[1.305, 8.315, 6.394], [5.279, 10.076, 10.154], [0.075, 5.246, 10.086], [5.828, 6.705, 9.259], [6.983, 9.736, 3.259], [5.495, 8.285, 6.614], [6.953, 8.045, 0.807], [9.142, 2.38, 9.977], [4.278, 8.595, 2.329], [4.437, 0.302, 4.879], [7.068, 4.097, 8.028], [2.386, 9.156, 0.393], [4.293, 4.249, 0.247], [4.149, 3.054, 6.855], [2.09, 1.876, 0.653], [6.993, 5.115, 1.607], [8.995, 4.676, 5.664], [3.516, 0.023, 7.753], [9.735, 8.075, 10.132], [6.187, 1.779, 8.953], [5.005, 6.063, 3.952], [7.282, 7.059, 4.405]], "Hf": [[9.436, 0.036, 1.152], [0.729, 10.147, 8.706], [7.018, 1.904, 5.393], [1.284, 1.478, 5.954], [1.911, 10.16, 3.314], [8.851, 7.048, 7.434], [6.211, 1.983, 2.089], [1.461, 4.943, 5.773], [8.397, 10.267, 7.445], [3.148, 3.505, 3.317], [2.81, 6.656, 8.535], [10.212, 3.815, 2.38], [1.692, 3.231, 8.618], [2.226, 6.389, 1.97], [9.783, 9.591, 4.571]], "O": [[1.507, 2.851, 2.049], [1.766, 5.397, 3.714], [2.787, 0.882, 4.69], [0.5, 5.44, 1.261], [0.285, 0.823, 4.375], [10.228, 0.585, 7.191], [10.281, 3.626, 9.575], [2.122, 3.173, 5.001], [4.415, 4.555, 4.471], [2.7, 9.913, 9.259], [2.958, 1.8, 7.448], [1.594, 5.188, 9.192], [4.171, 9.414, 0.773], [3.209, 2.934, 10.22], [7.606, 3.006, 9.337], [6.109, 8.623, 2.236], [9.106, 0.611, 9.611], [7.133, 5.864, 8.226], [3.378, 4.761, 1.648], [6.678, 6.379, 0.418], [8.31, 0.279, 5.421], [6.054, 0.413, 4.092], [7.738, 0.332, 2.169], [5.471, 3.262, 8.069], [3.013, 4.403, 7.227], [2.224, 6.753, 6.364], [2.513, 7.318, 10.475], [2.257, 8.437, 2.125], [4.108, 6.908, 2.751], [3.916, 9.617, 3.652], [9.555, 2.092, 1.214], [1.187, 8.794, 4.665], [7.798, 3.621, 6.435], [6.216, 8.573, 9.829], [0.458, 9.236, 0.058], [1.156, 1.491, 9.649], [7.21, 2.785, 3.625], [4.478, 5.564, 9.622], [6.162, 1.066, 0.162], [8.077, 8.542, 3.946], [9.568, 6.485, 9.473], [9.269, 8.816, 8.619], [6.666, 5.915, 3.19], [5.64, 7.324, 5.09], [10.169, 5.547, 6.731], [5.87, 3.808, 1.096], [4.33, 2.068, 2.558], [5.017, 2.004, 5.693], [4.556, 9.787, 6.379], [8.597, 8.577, 0.825], [10.36, 9.679, 2.636], [4.951, 0.457, 8.702], [1.233, 8.042, 8.206], [4.708, 7.424, 7.946], [0.628, 3.175, 6.932], [8.606, 4.561, 1.565], [1.912, 10.077, 6.885], [7.102, 1.183, 7.51], [9.896, 8.4, 6.246], [9.947, 4.111, 4.339], [2.076, 0.302, 1.369], [7.243, 8.52, 7.006], [8.143, 6.208, 5.59]]}}, "structure_relaxed_by_dft": {"cubic_cell_side_angstrom": 10.511, "positions_angstrom": {"Al": [[1.307, 8.302, 6.379], [5.26, 10.064, 10.137], [0.064, 5.229, 10.074], [5.813, 6.699, 9.248], [6.983, 9.722, 3.253], [5.492, 8.282, 6.603], [6.938, 8.04, 0.803], [9.104, 2.38, 9.971], [4.271, 8.574, 2.334], [4.432, 0.309, 4.864], [7.037, 4.103, 8.013], [2.385, 9.128, 0.389], [4.299, 4.232, 0.247], [4.127, 3.074, 6.815], [2.09, 1.866, 0.642], [6.986, 5.11, 1.606], [8.975, 4.668, 5.671], [3.511, 0.028, 7.734], [9.724, 8.057, 10.119], [6.162, 1.788, 8.936], [4.995, 6.048, 3.965], [7.275, 7.048, 4.399]], "Hf": [[9.444, 0.032, 1.144], [0.73, 10.116, 8.682], [7.006, 1.897, 5.394], [1.283, 1.482, 5.942], [1.907, 10.146, 3.304], [8.843, 7.043, 7.43], [6.233, 1.976, 2.09], [1.435, 4.939, 5.741], [8.381, 10.261, 7.444], [3.149, 3.48, 3.316], [2.803, 6.624, 8.501], [10.203, 3.813, 2.386], [1.681, 3.227, 8.602], [2.237, 6.374, 1.946], [9.77, 9.577, 4.57]], "O": [[1.507, 2.834, 2.051], [1.753, 5.372, 3.691], [2.786, 0.899, 4.663], [0.509, 5.415, 1.26], [0.285, 0.831, 4.356], [10.223, 0.572, 7.163], [10.264, 3.607, 9.567], [2.132, 3.174, 5.016], [4.398, 4.543, 4.494], [2.705, 9.875, 9.236], [2.948, 1.805, 7.425], [1.583, 5.177, 9.185], [4.162, 9.392, 0.777], [3.207, 2.925, 10.208], [7.579, 3.01, 9.318], [6.101, 8.617, 2.233], [9.081, 0.616, 9.589], [7.115, 5.866, 8.215], [3.392, 4.735, 1.656], [6.662, 6.372, 0.42], [8.298, 0.284, 5.417], [6.053, 0.412, 4.089], [7.743, 0.333, 2.167], [5.442, 3.268, 8.046], [2.99, 4.414, 7.222], [2.217, 6.74, 6.347], [2.501, 7.293, 10.46], [2.258, 8.417, 2.124], [4.105, 6.885, 2.752], [3.905, 9.601, 3.651], [9.534, 2.095, 1.217], [1.191, 8.786, 4.657], [7.773, 3.619, 6.429], [6.195, 8.56, 9.807], [0.463, 9.215, 0.057], [1.156, 1.474, 9.628], [7.227, 2.782, 3.623], [4.468, 5.554, 9.61], [6.155, 1.068, 0.161], [8.071, 8.53, 3.945], [9.545, 6.47, 9.462], [9.264, 8.807, 8.61], [6.653, 5.9, 3.192], [5.634, 7.315, 5.088], [10.15, 5.543, 6.737], [5.876, 3.797, 1.096], [4.346, 2.058, 2.561], [4.999, 2.002, 5.674], [4.552, 9.783, 6.367], [8.58, 8.577, 0.815], [10.35, 9.653, 2.637], [4.931, 0.471, 8.692], [1.228, 8.021, 8.189], [4.699, 7.413, 7.928], [0.608, 3.171, 6.923], [8.6, 4.556, 1.563], [1.917, 10.063, 6.865], [7.075, 1.188, 7.495], [9.892, 8.388, 6.241], [9.955, 4.125, 4.356], [2.057, 0.292, 1.35], [7.233, 8.518, 6.996], [8.135, 6.206, 5.59]]}}, "run_times": ["melt and quench on the learned potential PET-MAD-S 1.6, 4 runs (100 atoms): 6,745 to 7,017 s each on 4 vCPUs (AMD EPYC).", "r²SCAN+rVV10 relaxation in VASP, 6 runs (100 to 103 atoms): 227 to 526 s each on 16 vCPUs (AMD EPYC, Intel Xeon).", "r²SCAN response to a field in VASP, 4 runs (100 to 103 atoms): 585 to 1,465 s each on 16 vCPUs (AMD EPYC, Intel Xeon).", "r²SCAN+rVV10 force constants in VASP, 4 runs (100 to 103 atoms): 423 to 806 s each on 16 vCPUs (AMD EPYC, Intel Xeon).", "r²SCAN+rVV10 elastic constants in VASP, 6 runs (100 to 103 atoms): 654 to 1,284 s each on 16 vCPUs (AMD EPYC, Intel Xeon).", "HSE06 levels in VASP, 4 runs (100 to 103 atoms): 117 to 216 s each on 16 vCPUs (AMD EPYC, Intel Xeon).", "r²SCAN optical spectrum in VASP, 4 runs (100 to 103 atoms): 403 to 1,046 s each on 16 vCPUs (AMD EPYC).", "melt and quench on the learned potential PET-MAD-S 1.6 (with VASP's single points, to correct its pressure), 2 runs (100 to 103 atoms): 5,061 to 6,889 s each on 4 vCPUs (AMD EPYC, Intel Xeon)."]}